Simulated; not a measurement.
{"formula": "CaCu2", "space_group": "Imma", "property": "electric field gradients and quadrupole couplings", "method": {"name": "r²SCAN", "program": "dft", "known_error": "In our tests on 74 crystals, 83 quadrupole couplings of various elements lay typically 10% from the measured ones, and within 25% four times in five, though small ones can be far off."}, "notes": ["The gradients are for atoms at rest. Vzz is the tensor's principal value of largest size. A coupling is the size of eQVzz/h, for the isotope's tabulated quadrupole moment Q (Stone, IAEA, INDC(NDS)-0833, 2021)."], "caution": "Some of these results are doubtful; see the notes after them.", "structure": {"cell": {"a": 4.302, "b": 6.996, "c": 7.253}, "sites": [["Ca", "4e", 0, 0.25, 0.0507], ["Cu", "8h", 0, 0.0651, 0.6629]], "relaxed_in": "r²SCAN", "starting_structure": "a calculated one from the Open Quantum Materials Database"}, "values": {"sites": {"Ca": {"Vzz_1e21_V_per_m2": 0.39, "asymmetry": 0.39, "isotope": "43Ca", "quadrupole_coupling_size_MHz": 0.386, "highest_NQR_line_MHz": 0.081}, "Cu": {"Vzz_1e21_V_per_m2": 2.51, "asymmetry": 0.43, "Vzz_axis": "at 75° to its shortest bond (to Cu)", "isotope": "63Cu", "quadrupole_coupling_size_MHz": 13.3, "highest_NQR_line_MHz": 6.87}}}, "ground_state": {"method": "r²SCAN", "program": "dft", "energy_above_hull_meV_per_atom": 21, "magnetic_order": "none"}, "notes_on_the_results": {"notes": ["By Löwdin's projections, Cu's d orbitals hold 9.79 electrons, and dxy + dx²−y² − (dxz + dyz)/2 − dz² is 0.00, with z along the axis of Vzz. These counts move charge from anions to cations, so they compare only between sites with like neighbours, and to about 0.03 electron. A positive imbalance makes Vzz more positive, but uneven p orbitals, which aren't counted, often outweigh it.", "At Ca, a coarser mesh of k-points may change the gradient by up to a quarter, or by 0.04 × 10²¹ V/m² where it is small."]}, "run_times": {"this_property": ["r²SCAN single point with electric field gradients, 2 runs (6 atoms): 9 s (2,048 k-points) and 18 s (4,000 k-points) on 16 vCPUs (AMD EPYC).", "r²SCAN single point (6 atoms, 864 k-points): 22 s on 4 vCPUs (AMD EPYC).", "Together these used 8.7 vCPU-minutes."]}}